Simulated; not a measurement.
{"formula": "Cu4AuGa2", "space_group": "Immm", "property": "plasma frequency and Fermi velocity", "method": {"name": "r²SCAN", "program": "The DFT code and BoltzTraP2 26.3.1", "known_error": "In our tests on 28 metals, its plasma frequencies missed the measured ones by 13% in the median and were mostly too high, most of all in the magnets Fe and FeSn, at 1.7 and 2.6 times the measured."}, "notes": ["BoltzTraP2 interpolated the bands from 2452 irreducible k-points. The sums over the Fermi surface are at 300 K, without spin–orbit coupling. The plasma frequency is Drude's, unscreened. All electrons are taken to have one mean free path λ, which isn't calculated. Correlations that make electrons heavier are left out."], "values": {"plasma_frequency_eV": 7.64, "rms_fermi_velocity_1e5_m_per_s": 10.2, "resistivity_times_mean_free_path_1e-16_ohm_m2": 8.86, "lowest_plasma_frequency_eV": 6.7, "highest_plasma_frequency_eV": 8.29, "resistivity_times_mean_free_path_along_best_axis_1e-16_ohm_m2": 7.95, "resistivity_times_mean_free_path_along_worst_axis_1e-16_ohm_m2": 11.4}, "structure": {"cell": {"a": 2.838, "b": 4.083, "c": 16.587}, "sites": [["Cu", "4i", 0, 0, 0.2656], ["Cu", "4j", 0.5, 0, 0.1392], ["Au", "2a", 0, 0, 0], ["Ga", "4j", 0.5, 0, 0.394]], "relaxed_in": "r²SCAN", "starting_structure": "a calculated one from the Alexandria database"}, "ground_state": {"method": "r²SCAN", "program": "dft", "energy_above_hull_meV_per_atom": 40, "magnetic_order": "none"}, "notes_on_the_results": {"notes": ["The plasma frequency is 8.29 eV along b, 7.86 along a and 6.70 along c, with a root mean square of 7.64. On their own k-mesh, these sums have 0.29 states per eV and atom at the Fermi level.", "The resistivity times λ is 7.95 × 10⁻¹⁶ Ω m² along b, 7.99 along a and 11.4 along c, with a harmonic mean of 8.86."]}, "run_times": {"this_property": ["r²SCAN single point with band energies (7 atoms, 512 k-points, bands at 142 k-points): 20 s on 4 vCPUs (AMD EPYC).", "r²SCAN single point with band energies, 7 runs (7 atoms, 512 k-points): from 11 s (bands at 320 k-points) to 19 s (bands at 1,226 k-points) on 16 vCPUs (AMD EPYC), summing to 1.7 min.", "BoltzTraP2, band interpolation and Boltzmann transport, 4 runs (7 atoms, 5 bands): from 14 s (142 irreducible k-points) to 62 s (2,452 irreducible k-points) on 4 vCPUs (AMD EPYC), summing to 1.8 min.", "Together these used 36 vCPU-minutes."]}}